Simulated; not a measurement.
{"formula": "SmCrO4", "space_group": "I4_122", "property": "relaxed structure and formation energy", "method": {"name": "r²SCAN+U (U = 1 eV on Cr)", "program": "our DFT code", "known_error": "On oxides and halides with a U in our tests, it missed measured formation enthalpies by 0.03 eV per atom and volumes by 1% on average. Its competing phases and elements may have used any of our builds. Put on one zero, their energies agreed within 0.13 meV per atom in nine of ten, but about one magnetic run in fifty ended in another state."}, "notes": ["A learned potential took the relaxation's first steps, and DFT finished it. No distortion of lower symmetry was looked for, except any that an order of spins or orbitals brings, so the crystal may be unstable against one.", "The hull is built from a list of measured and predicted phases of these elements, in the same method. Most of those were relaxed by a learned potential and then loosely by DFT, which in a few left the potential's cell as it was.", "The energies of the metals with a U, and of O₂, F₂ and Cl₂, each have a shift that is fitted to measured formation enthalpies.", "The formation energy is relative to rhombohedral Sm, Cr's fitted energy and O₂'s fitted energy.", "Sm is calculated as trivalent, with its 4f electrons held in the core, so their moment and levels are left out. Its PAW file is pslibrary's, regenerated with an added f projector that was set by agreement with VASP.", "Holding 4f in the core leaves false steps in formation energy from one lanthanide to the next. In our tests against measurement, and relative to La₂O₃, the sesquioxides in plain r²SCAN are bound too weakly by 0.4 eV for each Pr, 0.25 for Nd and 0.1 for Sm, and too strongly by up to 0.1 for Tb to Er and 0.2 for Tm. Gd's and Lu's, with 4f in the valence, are 0.15 and 0.2 too weak on that scale. The steps are smaller in alloys. The energy above the hull mostly cancels these steps. A frozen 4f shell overstates the lanthanides' contraction. In our r²SCAN tests against measured cells, insulators' volumes were typically 2% too large with Pr or Nd and 1 to 2% too small with Dy to Tm, against 0.5% too large with Y, La or Lu. Sm's empty 4f level may really lie below the conduction band, and narrow the gap.", "r²SCAN+U can choose the wrong magnetic order, or give one to a crystal that really has none.", "With a U, an order of the d orbitals can distort a crystal far more than it really does."], "caution": "Some of these results are doubtful; see the notes after them.", "structure": {"cell": {"a": 7.25, "c": 6.336}, "sites": [["Sm", "4a", 0, 0, 0], ["Cr", "4b", 0, 0, 0.5], ["O", "16g", 0.0052, 0.1799, 0.3291]], "relaxed_in": "r²SCAN+U (U = 1 eV on Cr)", "before_relaxation": {"source": "a measured one from the Crystallography Open Database", "space_group": "I4_1/amd", "origin_choice": 2, "cell": {"a": 7.244, "c": 6.347}, "sites": [["Sm", "4a", 0, 0.75, 0.125], ["Cr", "4b", 0, 0.25, 0.375], ["O", "16h", 0, 0.071, 0.208]]}}, "values": {"formation_energy_eV_per_atom": -2.776, "energy_above_hull_meV_per_atom": 0, "band_gap_eV": 0.4, "gap_is_direct": false, "least_direct_gap_eV": 0.59, "density_g_per_cm3": 5.31, "volume_Å3_per_atom": 13.88, "magnetic_order_without_4f_moments": "ferromagnetic", "kind_of_order_is_decided_in_this_method": true, "net_moment_without_4f_moments_μB_per_formula_unit": 1.0, "dimensions_of_bonding": 3, "is_polar": false, "nearest_neighbours_Å": {"Cr–O": 1.7, "Sm–O": 2.37}, "neighbours": {"Sm": "8 O (4 at 2.37 and 4 at 2.46 Å)", "Cr": "4 O at 1.70 Å [CrO₄ tetrahedron, angles 101 to 116°]", "O": "1 Cr at 1.70 Å and 2 Sm at 2.37 and 2.46 Å"}, "shortest_distances_of_other_pairs_Å": {"Sm–Cr": 3.17, "Sm–Sm": 3.96, "Cr–Cr": 3.96}, "lowest_mixture_of_other_formulas": [{"formula": "Sm2Cr3O12", "space_group": "Fddd", "share_of_atoms": 0.472, "formation_energy_eV_per_atom": -2.396, "structure_is_by_analogy": true}, {"formula": "SmCrO3", "space_group": "Pnma", "share_of_atoms": 0.278, "formation_energy_eV_per_atom": -3.197, "structure_is_from": "the Materials Project"}, {"formula": "Sm2CrO6", "space_group": "C2/c", "share_of_atoms": 0.25, "formation_energy_eV_per_atom": -2.989, "structure_is_by_analogy": true}], "energy_above_that_mixture_meV_per_atom": -9}, "measured": ["Measured at an unlisted temperature, in space group I4_1/amd: a = 7.244 Å and c = 6.347 Å (Jiménez et al., Journal of Alloys and Compounds 312, 53, 2000; COD 1521241). The relaxed volume is the same. The relaxed crystal is less symmetric than the measured one: its cell's shape differs by strains of up to 0.2%, and its atoms are displaced by up to 0.05 Å.", "Measured on SmCrO4 (I41/amd): volume 13.88 Å³/atom (diffraction)."], "notes_on_the_results": {"notes": ["The crystal's structure is within 0.1 Å of space group I4_1/amd.", "The crystal's relaxation began in space group I4_1/amd with 12 atoms in the primitive cell, and didn't keep that symmetry.", "Through its 8 O, Sm shares edges with 4 Sm and 2 Cr, and corners with 4 Cr. Through its 4 O, Cr shares edges with 2 Sm, and corners with 4 Sm.", "Another structure of this formula, one built by analogy with a form of LaCrO₄, in space group P2_1/c, lies 30 meV per atom above the crystal.", "Occupations of the d shells' natural orbitals, out of 1 for each spin, with U = 1 eV on Cr: Cr, majority 0.95, 0.44, 0.43, 0.40, 0.39 and minority 0.38, 0.37, 0.36, 0.32, 0.25.", "The electrons with a U may settle in several states, and this is the lowest that a search found in this cell. The orbitals with a U have less symmetry than the starting structure, and the atoms were free to follow.", "The band gap is indirect, from a point near k = (0.41, 0.41, 0.44) to a point near k = (0.22, 0.22, 0). Both edges of the gap belong to the majority spin. The least direct gap within one spin lies at a point near k = (0.33, 0.3, 0.19). Here k is in the reciprocal axes of the conventional cell.", "In our tests on oxides of tetravalent or pentavalent Cr, so narrow a gap in r²SCAN with a U was typically a quarter of HSE06's. So it may be several times too narrow, though the only one that we could set against measurement was too wide."]}, "run_times": {"relaxation_and_ground_state": ["Our DFT code, r²SCAN+U single point, 16 runs: from 9 s (12 atoms, 5×5×5 k-mesh, light settings) to 43 s (24 atoms, 54 k-points, spin-polarised, light settings) on 4 vCPUs (AMD EPYC), summing to 4.6 min.", "Our DFT code, r²SCAN+U single point, 7 runs (spin-polarised, light settings): from 15 s (24 atoms, 64 k-points) to 47 s (48 atoms, 32 k-points) on 16 vCPUs (AMD EPYC), summing to 3.2 min.", "Our DFT code, r²SCAN+U search for the lowest filling of the orbitals, 3 runs (12 atoms, 3×3×3 k-mesh, spin-polarised, light settings): 9 to 89 s each on 4 vCPUs (AMD EPYC), summing to 2.4 min.", "Our DFT code, r²SCAN+U relaxation, 7 runs (spin-polarised): from 10 s (12 atoms, 5×5×5 k-mesh, 2 steps) to 1.9 min (48 atoms, 64 k-points, 4 steps) on 16 vCPUs (AMD EPYC), summing to 4.1 min.", "Our DFT code, r²SCAN+U single point with band energies, 2 runs (12 atoms, 256 k-points, spin-polarised): 13 s (bands at 36 k-points) and 17 s (bands at 97 k-points) on 16 vCPUs (AMD EPYC).", "Together these used 2.5 vCPU-hours."]}}